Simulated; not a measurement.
{"formula": "CuAuSb", "space_group": "P4/nmm", "property": "orbital make-up of the electronic states", "method": {"name": "r²SCAN, with Löwdin's projections of the states", "program": "our DFT code", "known_error": "In our tests on 61 crystals, our DFT code and VASP agreed within 0.05 eV on a centre and 1 point on a share nine times in ten, but another choice of orbitals often changes a share by 10 to 60% of itself, and typically moves a centre by 0.1 eV, or by 0.3 for an early metal's d and 0.7 for a metal's p."}, "notes": ["Our DFT code projects the states on free atoms' orbitals, made orthogonal by Löwdin's method, and our own script averages over energy, so counts and shares are approximate.", "A shell's centre is the mean energy of the middle 80% of its filled states, over all its element's atoms, and its marks are the means around their 10% and 90% points. Its count includes its share of the bonds, so a formally empty shell has one too.", "Energies are from the Fermi level, and states are counted down to −12 eV, or −17 for Sb 5s and Sb 5p. A shell may have gaps between its marks, so its centre is a mean and needn't be a level. Weight in a distant band can pull a mark far out, and the centre too.", "Densities of states are of both spins, and are converged to about 5%, except beside narrow peaks and in dips. Those at the Fermi level are averaged over about 0.1 eV, so beside a steep edge they take in its tail.", "The rest of the states lies in shells that aren't named, such as most elements' outer s, or in no orbital, as between the atoms. Most metals' empty p shells aren't projected on, so their neighbours' counts and shares take in part of that weight.", "These states are calculated without spin–orbit coupling, which would split Au 5d and Sb 5p."], "values": {"filled_shells": {"Cu 3d": {"electrons_per_atom": 9.8, "centre_eV": -3.16, "lower_mark_eV": -4.9, "upper_mark_eV": -2.3}, "Au 5d": {"electrons_per_atom": 9.7, "centre_eV": -4.96, "lower_mark_eV": -6.1, "upper_mark_eV": -2.8}, "Sb 5s": {"electrons_per_atom": 1.8, "centre_eV": -9.52, "lower_mark_eV": -11.4, "upper_mark_eV": -2.7}, "Sb 5p": {"electrons_per_atom": 3.6, "centre_eV": -3.82, "lower_mark_eV": -6.9, "upper_mark_eV": -0.6}}, "states_at_the_fermi_level_per_eV_per_atom": 0.39, "mean_states_per_eV_per_atom_in_ranges_from_the_fermi_level": {"−1.5 to 0 eV": 0.39, "−0.3 to 0 eV": 0.38, "0 to 0.3 eV": 0.35, "0 to 1.5 eV": 0.31}, "shares_at_the_fermi_level_percent": {"Sb 5p": 54, "Cu 3d": 12, "Au 5d": 10, "Sb 5s": 4, "the rest": 20}, "states_at_the_fermi_level_per_eV_per_atom_of_its_element": {"Cu 3d": 0.14, "Au 5d": 0.12, "Sb 5s": 0.052, "Sb 5p": 0.62}}, "structure": {"origin_choice": 2, "cell": {"a": 4.206, "c": 6.33}, "sites": [["Cu", "2a", 0.75, 0.25, 0], ["Au", "2c", 0.25, 0.25, 0.2673], ["Sb", "2c", 0.25, 0.25, 0.7099]], "relaxed_in": "r²SCAN", "starting_structure": "a calculated one from the Alexandria database"}, "ground_state": {"method": "r²SCAN", "program": "our DFT code", "energy_above_hull_meV_per_atom": 70, "magnetic_order": "none"}, "notes_on_the_results": {"notes": ["Within 1.5 eV of the Fermi level the density of states, per eV and atom and averaged over about 0.1 eV, is highest (0.52) at −1.40 eV. Within 1.5 eV of the Fermi level it is lowest (0.24) at the upper end of that range."]}, "run_times": {"this_property": ["Our DFT code, r²SCAN single point with density of states (6 atoms, 486 k-points, 2,816-point k-mesh for the density of states): 42 s on 4 vCPUs (AMD EPYC)."]}}